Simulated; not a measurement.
{"formula": "InAl3P4", "space_group": "P-43m", "property": "point defect", "of": {"defect": "P on In's site"}, "method": {"name": "HSE06 supercell at one k-point, with the atoms relaxed from where r²SCAN left them after a search in PBEsol, and corrected for its size, with r²SCAN's changes of energy in a larger supercell of 96 atoms", "program": "VASP 6.6.1, with our DFT code for the band gap and the permittivities, and pydefect 0.10.1 for the correction", "known_error": "This sort of defect wasn't checked systematically, but donors' levels deeper than 0.1 eV were 0.3 eV from measured ones on average, and anion vacancies' 0.5 eV; those tests had no larger supercell and no relaxation in the hybrid."}, "notes": ["Only the nearest neighbours are listed, so longer bonds may be left out.", "The remaining notes are on the crystal's structure and ground state.", "The gap in r²SCAN is typically 20 to 30% too narrow, by our tests."], "caution": "Some of these results are doubtful; see the notes after them.", "values": {"host_band_gap_eV": 2.41, "stable_charges": [2, 1, 0, -1], "transition_levels": [{"charges": "+2/+1", "above_valence_band_eV": 1.33, "below_conduction_band_eV": 1.08}, {"charges": "+1/0", "above_valence_band_eV": 1.65, "below_conduction_band_eV": 0.76}, {"charges": "0/-1", "above_valence_band_eV": 2.13, "below_conduction_band_eV": 0.28}], "capture_of_a_carrier": {"charge_before": 1, "captures": "hole", "zero_phonon_line_eV": 1.33, "relaxation_energy_eV": 0.29, "mean_phonon_energy_meV": 41, "huang_rhys_factor": 7.0, "classical_barrier_to_nonradiative_capture_eV": 0.92, "emission_peak_if_radiative_eV": 1.04, "emission_width_at_300_K_eV": 0.32}}, "structure": {"cell": {"a": 5.58}, "sites": [["In", "1a", 0, 0, 0], ["Al", "3c", 0, 0.5, 0.5], ["P", "4e", 0.261, 0.261, 0.261]], "relaxed_in": "r²SCAN", "starting_structure": "an ordered model of a disordered alloy, made by putting other elements into a structure from the Materials Project or the Crystallography Open Database and relaxing it with the learned potential PET-OMat"}, "ground_state": {"method": "r²SCAN", "program": "our DFT code", "energy_above_hull_meV_per_atom": 12, "magnetic_order": "none"}, "notes_on_the_results": {"notes": ["Charges from +2 to −2 were calculated, in a supercell of 48 atoms whose images lie 9.7 Å apart. There, at one mean-value k-point, away from Γ, VASP relaxed 14 defect structures with PBEsol, and then, with r²SCAN, the best at each charge that the defect held. A relaxation stops, often at its first step in the second functional, once it is predicted to gain under 4 meV more in the first or 8 meV in the second, and that gain is counted. One that runs out of steps may have up to 50 meV left. The size correction (after Kumagai and Oba) uses a static permittivity of 10.2.", "VASP then relaxed the perfect cell and five of the defect's structures in HSE06, on the same lattice. The perfect cell's atoms moved by up to 0.01 Å, which gained 0.00 eV, and the defect's structures were given the same moves beforehand. The valence-band top is the perfect cell's highest level, moved by r²SCAN's step from its k-point to the true top, and the gap of 2.4 eV is HSE06's by our DFT code.", "With r²SCAN, VASP also relaxed the states that are stable or nearly so in a larger supercell, of 96 atoms whose images lie 13.7 Å apart, and corrected them likewise. That changed their energies by +0.09 eV at +2, +0.03 eV at +1, −0.01 eV at 0, −0.02 eV at −1 and +0.03 eV at −2. HSE06 wasn't run in that cell, and its energies at those charges are given the same changes.", "As the Fermi level rises through the gap, the defect's charge goes from +2 to +1, then 0, then −1. (+2/+1) lies 1.33 eV above the valence-band top and 1.08 eV below the conduction-band bottom. (+1/0) lies 1.65 eV above the valence-band top and 0.76 eV below the conduction-band bottom. (0/−1) lies 2.13 eV above the valence-band top and 0.28 eV below the conduction-band bottom.", "Counting from the valence-band top, the study from r²SCAN's energies, in the same gap, has (+2/+1) at 1.21 eV; (+1/0) at 1.60 eV; (0/−1) at 2.15 eV.", "At a charge of +2, it has 4 P at 2.25 Å, where In had 4 P at 2.52 Å. At a charge of +1, with one unpaired electron and 80% of the atoms' spin on five P, it has 4 P at 2.33 Å, where In had 4 P at 2.52 Å. At a charge of 0, it has 4 P at 2.40 to 2.44 Å, where In had 4 P at 2.52 Å. At a charge of −1, with one unpaired electron and 69% of the atoms' spin on three P, it has 3 P at 2.29 to 2.35 Å, where In had 4 P at 2.52 Å, and lies 1.1 Å off the site.", "The defect's own relaxation in HSE06 gained 0.01 eV at +2, 0.00 eV at +1, 0.00 eV at 0, 0.01 eV at −1 and 0.01 eV at −2.", "At a charge of +1 the defect can capture a hole from the valence-band top, which frees 1.33 eV. The atoms then move, by 1.2 amu^½ Å in mass-weighted distance, and give 0.29 eV to phonons, so the emission peaks at 1.04 eV. Of that relaxation, 0.07 eV is the correction for the cell's size, mostly for the ions' polarisation beyond it. The motion and its forces are only those within the cell. By the forces that set off that motion, the phonons' mean energy is 41 meV, and so the Huang–Rhys factor is 7.0. That makes the band 0.26 eV wide at half its height in the cold, and 0.32 eV at 300 K. The two states' parabolas cross 0.92 eV up, which is the classical barrier to capture without light. Any error in HSE06's gap passes into these energies. Stiff modes rule the phonons' mean energy, so the Huang–Rhys factor is a lower bound. In our one test, HSE06 put the emission of C in GaN 0.6 eV too low.", "HSE06 often makes so wide a gap too narrow, by a few tenths of an eV or, in the widest, by over 2 eV, so levels may lie further from one edge or both than is given, and one just inside the true gap may be missed."]}, "run_times": {"this_property": ["Our DFT code, r²SCAN single point (8 atoms, 54 k-points): 6 s on 4 vCPUs (AMD EPYC).", "Our DFT code, HSE06 single point (8 atoms, 54 k-points): 10 s on 16 vCPUs (AMD EPYC).", "Our DFT code, r²SCAN single point with band energies (8 atoms, 108 k-points, bands at 4 k-points): 5 s on 4 vCPUs (AMD EPYC).", "Our DFT code, r²SCAN DFPT Γ-point phonons, permittivity and Born charges with their ground state (8 atoms, 5×5×5 k-mesh, 5×5×5 k-mesh for the density and further k-points of its own for the field's response): 13 s on 16 vCPUs (AMD EPYC).", "pydefect, finite-size charge corrections, 24 runs: 2 to 3 s each on 4 vCPUs, summing to 53 s.", "Its runs, timed or not, include those on the perfect crystal, and the semilocal search for the defect's structures."]}}